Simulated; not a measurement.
{"formula": "RbInW2O8", "space_group": "P-3m1", "property": "Seebeck coefficient against doping and temperature", "of": {"carriers": "holes"}, "method": {"name": "Boltzmann equation at a constant relaxation time, on HSE06's bands with spin–orbit coupling, as our own script fitted them to its levels and r²SCAN's", "program": "The DFT code and BoltzTraP2 26.3.1", "known_error": "In our only tests with gaps over 1 eV in r²SCAN, on three oxides and TiCoSb, whose gaps reach 2.2 eV, it fell short of all 14 measured coefficients, typically by a third."}, "notes": ["BoltzTraP2 interpolated the bands from 51 k-points that symmetry leaves distinct, and misses further points near the edges by about 4 meV.", "Each mass is that of one parabolic band with as many holes and the same conductivity or Seebeck coefficient.", "The values without an axis are for grains of all orientations side by side.", "While one sign of carrier conducts, the coefficient depends on how the relaxation time changes with energy, and not on its length. The second set of values has scattering in proportion to the density of states, which in doped crystals missed measurements by more, nearly always falling short, and sometimes had the wrong sign.", "Doping only moves the Fermi level in the static crystal's bands, which is crude at 10²¹ per cm³. Phonon drag and polarons are left out, and whether the crystal can be so doped or so heated isn't calculated.", "The remaining notes are on the crystal's structure and ground state.", "A real form can lie above another if it is made at high pressure or temperature. DFT can also misrank two forms, as r²SCAN puts rutile above anatase, and hcp Co above bcc.", "In a wide-gap oxide of Ti, V, Nb, Ta, Mo or W, the gap in r²SCAN is typically 0 to 15% below the measured edge of absorption, by our tests."], "caution": "Some of these results are doubtful; see the notes after them.", "values": {"net_doping_per_cm3": [1e+18, 1e+19, 1e+20, 1e+21], "seebeck_coefficient_microvolt_per_K": {"300 K": [764, 565, 367, 172], "600 K": [818, 620, 422, 223], "900 K": [852, 654, 455, 257]}, "seebeck_coefficient_with_scattering_by_density_of_states_microvolt_per_K": {"300 K": [722, 524, 327, 145], "600 K": [795, 597, 399, 203], "900 K": [833, 635, 436, 239]}, "seebeck_coefficient_by_axis_microvolt_per_K": {"a": {"300 K": [764, 566, 368, 172], "600 K": [821, 622, 424, 226], "900 K": [855, 656, 458, 260]}, "c": {"300 K": [762, 564, 366, 171], "600 K": [813, 614, 416, 216], "900 K": [845, 647, 448, 250]}}, "conductivity_over_relaxation_time_1e18_per_ohm_m_s": {"300 K": [0.0081, 0.081, 0.81, 7.5], "600 K": [0.0058, 0.058, 0.58, 5.4], "900 K": [0.0044, 0.044, 0.44, 4.2]}, "conductivity_over_relaxation_time_by_axis_1e18_per_ohm_m_s": {"a": {"300 K": [0.0085, 0.085, 0.84, 7.8], "600 K": [0.0061, 0.061, 0.61, 5.7], "900 K": [0.0047, 0.047, 0.47, 4.5]}, "c": {"300 K": [0.0075, 0.075, 0.75, 6.9], "600 K": [0.0052, 0.052, 0.52, 4.9], "900 K": [0.0039, 0.039, 0.38, 3.6]}}, "fermi_level_below_the_valence_band_top_eV": {"300 K": [-0.17, -0.11, -0.05, 0.02], "600 K": [-0.4, -0.28, -0.16, -0.03], "900 K": [-0.64, -0.46, -0.28, -0.1]}, "conductivity_mass_in_electron_masses": {"300 K": [3.5, 3.5, 3.5, 3.7], "600 K": [4.8, 4.8, 4.9, 5.2], "900 K": [6.3, 6.4, 6.4, 6.7]}, "seebeck_mass_in_electron_masses": {"300 K": [8.1, 8.1, 8.1, 7.5], "600 K": [6.2, 6.2, 6.2, 5.8], "900 K": [5.3, 5.3, 5.3, 5.2]}, "highest_power_factor_over_relaxation_time_1e10_W_per_m_K2_s": {"300 K": 22, "600 K": 27, "900 K": 28}, "doping_at_that_power_factor_per_cm3": {"300 K": 9e+20, "600 K": 1e+21, "900 K": 1e+21}, "seebeck_coefficient_at_that_power_factor_microvolt_per_K": {"300 K": 182, "600 K": 223, "900 K": 257}, "gap_of_these_bands_eV": 6.29}, "structure": {"cell": {"a": 5.875, "c": 7.584}, "sites": [["Rb", "1a", 0, 0, 0], ["In", "1b", 0, 0, 0.5], ["W", "2d", "1/3", "2/3", 0.2564], ["O", "2d", "1/3", "2/3", 0.0274], ["O", "6i", 0.1664, 0.8336, 0.3298]], "relaxed_in": "r²SCAN", "starting_structure": "a calculated one from the Materials Project"}, "ground_state": {"method": "r²SCAN", "program": "dft", "energy_above_hull_meV_per_atom": 18, "magnetic_order": "none"}, "notes_on_the_results": {"notes": ["The bands are r²SCAN's, corrected by a fit to HSE06's own levels at 42 k-points. Near the edges the fit misses a point that is left out of it by about 3 meV, on average.", "The bands have a gap of 6.29 eV, against a gap of 5.21 eV in r²SCAN with spin–orbit coupling.", "Within 0.3 eV of their top, the valence bands have maxima at M (3 valleys), at A (one valley, 0.04 eV lower), at a point near k = (0.18, 0.18, 0) (6 valleys, 0.13 eV lower), at A (one valley, 0.14 eV lower) and further off at other points. Here k is in the reciprocal axes of the conventional cell. Valleys with a barrier of under 15 meV between them count as one.", "The highest power factor is sought among the dopings of 10¹⁷ to 10²¹ per cm³ that give the coefficient the carriers' own sign, and leave the Fermi level within 0.5 eV of the gap. At 600 and 900 K it is still rising at one of those limits.", "The remaining notes are on the crystal's structure and ground state.", "Another structure of this formula, one built by analogy with a form of RbGdW₂O₈, in space group C2/c, lies 17 meV per atom below the crystal."]}, "run_times": {"this_property": ["r²SCAN+SOC single point with band energies, 3 runs (12 atoms, 48 k-points): from 7 s (bands at 6 k-points) to 22 s (bands at 52 k-points) on 16 vCPUs (AMD EPYC), summing to 39 s.", "r²SCAN+SOC single point with band energies (12 atoms, 48 k-points, bands at 4 k-points): 15 s on 4 vCPUs (AMD EPYC).", "Gaussian-process model of a hybrid's correction to the bands, 3 runs: 1 to 2 s each on 4 vCPUs (Intel Xeon), summing to 4 s.", "HSE06+SOC single point with band energies, 2 runs (12 atoms, 18 k-points, light settings): 2.0 min (bands at 16 k-points) and 2.5 min (bands at 20 k-points) on 16 vCPUs (AMD EPYC).", "BoltzTraP2, band interpolation and Boltzmann transport (12 atoms, 15 bands, 51 irreducible k-points): 5 s on 4 vCPUs (Intel Xeon).", "BoltzTraP2, band interpolation and search for valleys (12 atoms, 15 bands, 51 irreducible k-points): 2 s on 4 vCPUs (Intel Xeon).", "Together these used 83 vCPU-minutes."]}}